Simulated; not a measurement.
{"formula": "LuY15O24", "space_group": "C2", "property": "relaxed structure and formation energy", "method": {"name": "r²SCAN", "program": "dft", "known_error": "On oxides and halides in our tests, it missed measured formation enthalpies by 0.07 eV per atom and volumes by 1% on average. Its competing phases and elements may have used one too. Put on one zero, their energies agreed within 0.13 meV per atom in nine of ten, but about one magnetic run in fifty ended in another state."}, "notes": ["A learned potential took the relaxation's first steps, and DFT finished it. No distortion of lower symmetry was looked for, except any that an order of spins or orbitals brings, so the crystal may be unstable against one.", "The hull is built from a list of measured and predicted phases of these elements, in the same method. Most of those were relaxed by a learned potential and then loosely by DFT, which in a few left the potential's cell as it was.", "In our tests the cohesive energies of 22 transition metals missed by 0.4 eV per atom on average, and a compound carries its elements' errors in proportion.", "A label such as Y1 counts that element's sites, in the structure's order.", "The formation energy is relative to hcp Lu (ferromagnetic in r²SCAN, unlike the real metal; the moments lower that metal by about 25 meV per Lu atom), hcp Y (ferromagnetic in r²SCAN, unlike the real metal; the moments lower that metal by about 40 meV per Y atom) and O₂ molecules.", "Our list of phases has no other structure of this formula, so none was compared.", "The gap in r²SCAN is typically 20 to 30% too narrow, by our tests."], "structure": {"cell": {"a": 14.973, "b": 10.594, "c": 10.593, "beta": 134.95}, "sites": [["Lu", "2a", 0, 0.0005, 0], ["Y", "2a", 0, 0.4996, 0], ["Y", "2b", 0, 0.4345, 0.5], ["Y", "2b", 0, 0.9348, 0.5], ["Y", "4c", 0.0001, 0.2166, 0.2495], ["Y", "4c", 0.0008, 0.7181, 0.25], ["Y", "4c", 0.2169, 0.9677, 0.9676], ["Y", "4c", 0.218, 0.467, 0.4684], ["Y", "4c", 0.2496, 0.2166, 0.2816], ["Y", "4c", 0.2494, 0.7179, 0.2168], ["O", "4c", 0.0964, 0.8492, 0.9893], ["O", "4c", 0.0985, 0.0874, 0.7078], ["O", "4c", 0.0985, 0.3469, 0.2077], ["O", "4c", 0.0985, 0.5874, 0.4892], ["O", "4c", 0.1284, 0.0741, 0.2777], ["O", "4c", 0.1302, 0.358, 0.7821], ["O", "4c", 0.1298, 0.5773, 0.9779], ["O", "4c", 0.1301, 0.858, 0.479], ["O", "4c", 0.139, 0.1182, 0.0201], ["O", "4c", 0.1407, 0.315, 0.5203], ["O", "4c", 0.1413, 0.6185, 0.2615], ["O", "4c", 0.1411, 0.8153, 0.7622]], "relaxed_in": "r²SCAN", "before_relaxation": {"source": "a guess, made by putting other elements into another crystal's structure, and relaxing or resizing it with learned potentials", "space_group": "C2", "cell": {"a": 14.982, "b": 10.598, "c": 10.6, "beta": 134.96}, "sites": [["Lu", "2a", 0, 0, 0], ["Y", "2a", 0, 0.4994, 0], ["Y", "2b", 0, 0.4347, 0.5], ["Y", "2b", 0, 0.9349, 0.5], ["Y", "4c", 0.0001, 0.2165, 0.2492], ["Y", "4c", 0.0006, 0.718, 0.2498], ["Y", "4c", 0.217, 0.9676, 0.9679], ["Y", "4c", 0.2183, 0.467, 0.4688], ["Y", "4c", 0.2494, 0.2166, 0.2813], ["Y", "4c", 0.2495, 0.7179, 0.2171], ["O", "4c", 0.0966, 0.8492, 0.9895], ["O", "4c", 0.0984, 0.0874, 0.7077], ["O", "4c", 0.0987, 0.3471, 0.2079], ["O", "4c", 0.0985, 0.5875, 0.4893], ["O", "4c", 0.1282, 0.074, 0.277], ["O", "4c", 0.1301, 0.3579, 0.7821], ["O", "4c", 0.1299, 0.5771, 0.9781], ["O", "4c", 0.1298, 0.858, 0.4785], ["O", "4c", 0.139, 0.118, 0.0201], ["O", "4c", 0.1407, 0.3151, 0.5203], ["O", "4c", 0.1414, 0.6188, 0.2618], ["O", "4c", 0.1413, 0.8152, 0.7623]]}}, "values": {"formation_energy_eV_per_atom": -3.87, "energy_above_hull_meV_per_atom": 1, "cohesive_energy_eV_per_atom": 7.23, "band_gap_eV": 4.58, "gap_is_direct": false, "least_direct_gap_eV": 4.61, "density_g_per_cm3": 5.29, "volume_Å3_per_atom": 14.87, "magnetic_order": "none", "dimensions_of_bonding": 3, "is_polar": true, "nearest_neighbours_Å": {"Lu–O": 2.21, "Y–O": 2.24}, "neighbours": {"Lu": "6 O (2 at 2.21, 2 at 2.23 and 2 at 2.30 Å)", "Y1, Y2, Y3, Y4, Y5, Y6, Y7, Y8 and Y9": "6 O at 2.24 to 2.34 Å", "O1 and O5": "1 Lu at 2.21 to 2.23 Å and 3 Y at 2.25 to 2.34 Å", "O2, O3, O4, O6, O7, O8, O10, O11 and O12": "4 Y at 2.24 to 2.34 Å", "O9": "3 Y (1 at 2.24, 1 at 2.26 and 1 at 2.28 Å) and 1 Lu at 2.30 Å"}, "shortest_distances_of_other_pairs_Å": {"Lu–Y": 3.5, "Y–Y": 3.5}, "lowest_mixture_of_other_formulas": [{"formula": "Y2O3", "space_group": "Ia-3", "share_of_atoms": 0.938, "formation_energy_eV_per_atom": -3.871, "structure_is_from": "the Materials Project"}, {"formula": "Lu2O3", "space_group": "Ia-3", "share_of_atoms": 0.062, "formation_energy_eV_per_atom": -3.86, "structure_is_from": "the Materials Project"}], "energy_above_that_mixture_meV_per_atom": 1}, "notes_on_the_results": {"notes": ["Through its 6 O, Lu shares edges with 6 Y, and corners with 6 Y. Through its 6 O, each Y shares edges with 0 to 1 Lu and 5 to 6 Y, and corners with 0 to 1 Lu and 5 to 6 Y (Y–O–Y 123 to 126°).", "The relaxed crystal is itself among the listed phases, one built by analogy with a form of TmY₁₅O₂₄.", "No moments survive from a start with parallel spins.", "The band gap is indirect, from a point near k = (0.5, 0, 0) to Γ. At their nearest, the two edges' k-points lie 0.30 Å⁻¹ apart. The least direct gap lies at Γ. Here k is in the reciprocal axes of the conventional cell."]}, "run_times": {"relaxation_and_ground_state": ["The learned potential PET-MAD, first guess at the structure, which DFT may not use (40 atoms): 12 s on 4 vCPUs (Intel Xeon).", "r²SCAN single point, 2 runs (40 atoms): 28 s (24 k-points, spin-polarised) and 32 s (4×4×4 k-mesh) on 16 vCPUs (AMD EPYC).", "r²SCAN relaxation (40 atoms, 24 k-points, 4 steps): 25 s on 16 vCPUs (AMD EPYC).", "r²SCAN single point with band energies, 3 runs (40 atoms, 24 k-points): from 26 s (bands at 17 k-points) to 48 s (bands at 69 k-points) on 16 vCPUs (AMD EPYC), summing to 1.9 min.", "Together these used 53 vCPU-minutes."]}}